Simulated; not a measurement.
{"formula": "SrMg2Sn4", "space_group": "C2/c", "property": "band gap", "method": {"name": "HSE06, without phonons or spin–orbit coupling", "program": "dft", "known_error": "In our tests HSE06 closed several narrow gaps, of up to 0.3 eV, and an optical one of 0.75 eV. A zero can also be false where the real crystal has a lower symmetry."}, "notes": ["The remaining notes are on the crystal's structure and ground state.", "r²SCAN puts grey tin, the reference for Sn, about 0.1 eV per atom too far below white tin, the metal (against the real difference in Mehl et al., arXiv:2010.07168). So a metal's formation energy can be about 0.1 eV too high for each Sn atom, as our fit to measured intermetallics also finds, with a wide scatter. That changes its energy above the hull only where elemental Sn is a competing phase."], "structure": {"cell": {"a": 17.158, "b": 6.515, "c": 6.889, "beta": 93.15}, "sites": [["Sr", "4e", 0, 0.212, 0.25], ["Mg", "8f", 0.1969, 0.3731, 0.1783], ["Sn", "8f", 0.086, 0.3007, 0.8012], ["Sn", "8f", 0.1673, 0.0678, 0.498]], "relaxed_in": "r²SCAN", "starting_structure": "a calculated one, made by putting other elements into a structure from the Materials Project or the Crystallography Open Database and relaxing it with the learned potential PET-OMat"}, "values": {"band_gap_eV": 0.0, "band_gap_with_spin_orbit_eV": null}, "ground_state": {"method": "r²SCAN", "program": "dft", "energy_above_hull_meV_per_atom": 90, "band_gap_eV": 0.0, "band_gap_with_spin_orbit_eV": 0.0, "magnetic_order": "none"}, "notes_on_the_results": {"notes": ["HSE06 with spin–orbit coupling wasn't run, since so plain a metal would have no gap with it either."]}, "run_times": {"this_property": ["HSE06 single point with band energies (14 atoms, 36 k-points, bands at 11 k-points): 35 s on 16 vCPUs (AMD EPYC)."]}}